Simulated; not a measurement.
{"formula": "Na3HoCl6", "space_group": "P2_1/c", "property": "relaxed structure and formation energy", "method": {"name": "r²SCAN+rVV10", "program": "our DFT code", "known_error": "On compounds with a large volume per atom in our tests, it missed measured formation enthalpies by 0.06 eV per atom and volumes by 1.7% on average. Its competing phases and elements may have used any of our builds. Put on one zero, their energies agreed within 0.13 meV per atom in nine of ten, but about one magnetic run in fifty ended in another state."}, "notes": ["A learned potential took the relaxation's first steps, and DFT finished it. No distortion of lower symmetry was looked for, except any that an order of spins or orbitals brings, so the crystal may be unstable against one.", "The hull is built from a list of measured and predicted phases of these elements, in the same method. Most of those were relaxed by a learned potential and then loosely by DFT, which in a few left the potential's cell as it was.", "A label such as Na1 counts that element's sites, in the structure's order.", "The formation energy is relative to bcc Na, hcp Ho (taken without spin, though weak 5d moments would lower that metal by about 20 meV per atom in r²SCAN with 4f frozen) and Cl₂ molecules.", "Ho is calculated as trivalent, with its 4f electrons held in the core, so their moment and levels are left out. Its PAW file is pslibrary's, regenerated with an added f projector that was set by agreement with VASP.", "Holding 4f in the core leaves false steps in formation energy from one lanthanide to the next. The energy above the hull mostly cancels these steps. A frozen 4f shell overstates the lanthanides' contraction. In our r²SCAN tests against measured cells, insulators' volumes were typically 2% too large with Pr or Nd and 1 to 2% too small with Dy to Tm, against 0.5% too large with Y, La or Lu.", "The gap in r²SCAN+rVV10 is usually too narrow, but the 4f levels that are left out, above all Pr's and Tb's, can really lie inside a wide gap, and make the real one narrower still."], "caution": "Some of these results are doubtful; see the notes after them.", "values": {"formation_energy_eV_per_atom": -2.371, "energy_above_hull_meV_per_atom": 4, "band_gap_eV": 5.94, "gap_is_direct": true, "least_direct_gap_eV": 5.94, "density_g_per_cm3": 3.07, "volume_Å3_per_atom": 24.12, "magnetic_order_without_4f_moments": "none", "dimensions_of_bonding": 3, "is_polar": false, "nearest_neighbours_Å": {"Ho–Cl": 2.6, "Na–Cl": 2.69}, "neighbours": {"Na1": "6 Cl (2 at 2.69, 2 at 2.72 and 2 at 2.82 Å) [NaCl₆ octahedron, angles 86 to 94°]", "Na2": "7 Cl at 2.79 to 3.46 Å [1 more Cl at 3.73 Å]", "Ho": "6 Cl (2 at 2.60, 2 at 2.62 and 2 at 2.63 Å) [HoCl₆ octahedron]", "Cl1": "1 Ho at 2.60 Å and 4 Na (2 at 2.69 to 2.79 and 2 at 3.14 to 3.46 Å)", "Cl2": "1 Ho at 2.62 Å and 3 Na (1 at 2.72, 1 at 2.84 and 1 at 3.04 Å)", "Cl3": "1 Ho at 2.63 Å and 3 Na (2 at 2.81 and 1 at 2.82 Å)"}, "shortest_distances_of_other_pairs_Å": {"Na–Na": 3.84, "Na–Ho": 3.94}, "lowest_mixture_of_other_formulas": [{"formula": "Na2HoCl5", "space_group": "Pnma", "share_of_atoms": 0.8, "formation_energy_eV_per_atom": -2.431, "structure_is_by_analogy": true}, {"formula": "NaCl", "space_group": "Fm-3m", "share_of_atoms": 0.2, "formation_energy_eV_per_atom": -2.147, "structure_is_from": "the Materials Project"}], "energy_above_that_mixture_meV_per_atom": 4}, "measured": ["Measured at an unlisted temperature: a = 6.868 Å, b = 7.274 Å, c = 12.191 Å and β = 123.50° (Böcker et al., Zeitschrift für Kristallographie - New Crystal Structures 216, 19, 2001; COD 8100894). The relaxed volume is 5.0% smaller. In the measured cell, the relaxed fractional coordinates put every atom within 0.11 Å of its measured place.", "Measured: volume 25.39 Å³/atom (293 K, diffraction)."], "structure": {"cell": {"a": 6.688, "b": 7.215, "c": 11.913, "beta": 122.94}, "sites": [["Na", "2a", 0, 0, 0], ["Na", "4e", 0.2079, 0.0884, 0.7422], ["Ho", "2d", 0.5, 0, 0.5], ["Cl", "4e", 0.1129, 0.1799, 0.4316], ["Cl", "4e", 0.2529, 0.8074, 0.921], ["Cl", "4e", 0.4052, 0.0614, 0.2583]], "relaxed_in": "r²SCAN+rVV10", "before_relaxation": {"source": "a measured one from the Crystallography Open Database", "space_group": "P2_1/c", "cell": {"a": 6.868, "b": 7.274, "c": 12.191, "beta": 123.5}, "sites": [["Na", "2a", 0, 0, 0], ["Na", "4e", 0.2164, 0.0786, 0.74], ["Ho", "2d", 0.5, 0, 0.5], ["Cl", "4e", 0.1218, 0.1791, 0.4363], ["Cl", "4e", 0.2547, 0.8052, 0.9227], ["Cl", "4e", 0.3989, 0.0648, 0.2606]]}}, "notes_on_the_results": {"notes": ["Its volume ends 5% smaller than in the measured structure from which it began, which is beyond the usual error.", "Through its 6 Cl, Na1 shares faces with 2 Na, edges with 2 Na, and corners with 4 Na (Na–Cl–Na 106 to 126°) and 6 Ho. Through its 7 Cl, Na2 shares a face with 1 Na, edges with 4 Na and 3 Ho, and corners with 6 Na and 1 Ho. Through its 6 Cl, Ho shares edges with 6 Na, and corners with 8 Na.", "Another structure of this formula, one from our own calculations in space group R3, lies 2 meV per atom below the crystal, which counts as a tie, and its volume is about 4% larger.", "The relaxed crystal is itself among the listed phases, one from the Materials Project, and the Materials Project or the COD lists a sample in its space group.", "No moments survive from a start with parallel spins.", "The band gap is direct, at Γ."]}, "run_times": {"relaxation_and_ground_state": ["The learned potential PET-OMat, first guess at the structure, which DFT may not use (20 atoms): 14 s on 4 vCPUs (AMD EPYC).", "Our DFT code, r²SCAN+rVV10 single point, 2 runs (20 atoms): 10 s (24 k-points, spin-polarised) and 11 s (90 k-points) on 16 vCPUs (AMD EPYC).", "Our DFT code, r²SCAN+rVV10 relaxation (20 atoms, 24 k-points, 5 steps): 11 s on 16 vCPUs (AMD EPYC).", "Our DFT code, r²SCAN+rVV10 single point with band energies, 2 runs (20 atoms, 24 k-points): 11 s (bands at 69 k-points) and 12 s (bands at 33 k-points) on 16 vCPUs (AMD EPYC).", "Together these used 16 vCPU-minutes."]}}